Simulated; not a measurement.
{"what": "Modifying a surface, as before an etch: OH replaced by F, on a rearranged form of amorphous SiO₂ with OH", "coverage": "4 exchanges in the cell, which is 2.8 per nm²", "series": "The coverage changes, through 1, 2, 4 and 6 in the cell.", "method": "Plane-wave PAW DFT in our DFT code, with a smooth cutoff centred on 570 eV, a Γ-centred 2×2 mesh, a dipole correction, and Gaussian smearing of 0.02 eV, extrapolated to zero. Slabs and gases were relaxed in r²SCAN+rVV10. RPBE, rev-vdW-DF2 and HSE06 are single points on the r²SCAN+rVV10 structures and lattice, and of those only rev-vdW-DF2 has dispersion. The cell keeps the untreated lattice, so a modified layer can be strained. Energies have no zero-point, thermal or spin–orbit terms, and none is a barrier. Each slab's energy had a search for lower electronic states, spin-polarised ones included (a lighter one in HSE06). Each gas is the lowest of a few shapes, in each functional's own lowest spin, which needn't be the measured ground state.", "starting_surface": "H₁₂O₆₀Si₂₉, over 145.1 Å². The slab was cut from a glass that the learned potential PET-MAD-S 1.6 quenched from the melt, and that r²SCAN+rVV10 relaxed to zero stress. Its lower part is held, and the cut bonds there are capped with H or OH. That potential chose which silanols to condense, and annealed the top, and r²SCAN+rVV10 then chose among several forms. This is one patch of 1.5 nm² of one glass, whose sites differ from each other and from other patches'. It has strained small rings, and hollows about 5 Å deep. All that, and any count in its name, describes the surface as it was first made. A further search with nothing added, on learned potentials and then in DFT, found a rearranged form, which is the start here. Its energy against the first, in eV a cell, is -1.62 in r²SCAN+rVV10, -2.00 in RPBE and -1.62 in rev-vdW-DF2. Back bonds broken: 3 Si–O. New ones: 2 Si–O. Atoms other than H, N, O, S and halogens that lie over 1.2 Å from the first places that they best match: 4 Si (up to 2.2 Å). Its top, from which heights count, lies 0.6 Å above the first form's. A real surface needn't have this form.", "search": "Basin hopping with short anneals, on the learned potentials PET-MAD-XS and PET-MAD-S (1.6), which have no spin, tried 4,214 structures, with the added atoms on the surface, in its bonds and beneath it. The lowest from a search that began on the surface as it was first made was a start and a candidate too. The lowest structures with other added elements were also tried here, first on a learned potential. The surface's own atoms could move, but none was added or lost beyond the exchange, which fixes only the net composition. A structure didn't count if a molecule had come off (but for a hydride that hydrogen bonds hold), if two like added atoms had bonded, if one lay among the held atoms, or if it stood over 6 Å above the starting top. DFT calculated 17 of them and relaxed 15, with PET-MAD-S choosing the optimiser's steps. The lowest in this cell needn't be the real surface's form, nor one that it can reach.", "known_errors": "This surface's values haven't been checked against measurements. On elemental metals, r²SCAN+rVV10 overbound 14 measured adatoms by a mean 12% of their bonds (0.41 eV), and RPBE erred by 5%. Against nine measured enthalpies of reactions among main-group gases, the bare electronic energies were off by a mean 2% (0.16 eV) in r²SCAN+rVV10, 8% in RPBE, 5% in rev-vdW-DF2 and 2% in HSE06. Against four of tungsten's fluorides, which also lack spin–orbit coupling, r²SCAN+rVV10 overbound by a mean 7% (0.9 eV). Removal energies haven't been checked against measurements, and aren't etch rates. They can jump by several eV between coverages, with how well the hole heals. Of about 1,600 whose remaining atoms another calculation also reached, a fifth were over 10% lower with the rest in its lowest known form. RPBE's removal energies can be far below the others'. In one test each on Si, TiN and HfO₂, relaxing the slabs in RPBE at its own volume raised them by 1, 5 and 19% (up to 0.65 eV), which closed under a fifth of that difference. A second search, twice as hard and from another seed, ended over 0.05 eV a cell above or below the first in 3 of 78 plain overlayers, and in 33 of 76 rebuilt layers. Those 33 differed by a median 3% of the mean reaction energy (0.04 eV), and four by over 10%. On the same structures and one k-point, VASP differed from our DFT code by a mean 0.7% in both 173 reaction energies (0.01 eV) and 100 removal energies (0.03 eV).", "lowest_structure_in_r²SCAN+rVV10": "The added atoms lie on the surface, and break none of its back bonds.", "reaction_energies_eV (negative is downhill)": [{"reaction": "OH(surface) + HF(g) → F(surface) + H₂O(g)", "mean_from_the_starting_surface": {"r²SCAN+rVV10": -0.36, "RPBE": -0.41, "rev-vdW-DF2": -0.32, "HSE06": -0.37}, "methods_on_its_sign": "they agree", "mean_from_2_to_4_in_the_cell": {"r²SCAN+rVV10": -0.34, "RPBE": -0.41, "rev-vdW-DF2": -0.3, "HSE06": -0.36}}, {"reaction": "OH(surface) + 1/2 F₂(g) → F(surface) + 1/2 O₂(g) + 1/2 H₂(g)", "mean_from_the_starting_surface": {"r²SCAN+rVV10": -0.69, "RPBE": -0.74, "rev-vdW-DF2": -0.61, "HSE06": -0.66}, "methods_on_its_sign": "they agree"}], "the_modified_layer": {"about": "All in r²SCAN+rVV10, as means over each group. For the surface's own atoms, two numbers are the values before and after the modification. Bonds are judged by distance. A back bond joins two of the starting surface's atoms, other than H and terminal groups, and counts as broken once it's 25% longer or another atom has gone into it. ICOHP (more negative for a stronger covalent bond, and not a bond energy) and the bond order ICOBI come from our DFT code's own, still provisional projection, and compare only between bonds of the same elements. Bader's charges are left out where their basins are in doubt. Löwdin's depend on the projection, and show only trends.", "added_atoms": [{"atoms": "4 F, bonded to 1 Si", "height_over_those_Å": 1.05, "Bader_charge_e": -0.86, "Löwdin_charge_e": -0.47, "F–Si": {"length_Å": 1.573, "ICOHP_eV": -9.08, "ICOBI": 0.68}}], "lowest_and_highest_added_atom_over_the_starting_top_Å": [-3.26, -0.32], "mean_distance_to_the_nearest_like_added_atom_Å": {"F": 3.78}, "the_surface's_atoms": [{"atoms": "4 Si, bonded to 1 F of the added atoms", "rise_Å": -0.02, "Bader_charge_e": [3.35, 3.37], "change_of_Löwdin_charge_e": 0.08, "back_bonds_an_atom": {"before": 3.0, "kept": 3.0}, "kept_back_bonds": {"to": "O", "length_Å": [1.628, 1.618], "ICOHP_eV": [-8.85, -9.02], "ICOBI": [0.748, 0.767]}}], "broken_back_bonds_in_the_cell": 0}, "levels_eV": {"about": "The edges are the highest filled and lowest empty levels on the mesh, from the vacuum over the top face. The whole slab's are often states of its untreated back, so the upper half's take only levels with a third or more of their weight above about the starting slab's middle, and can jump by 1 eV or more as a level crosses that share. They are a thin slab's, which may be surface states, and aren't the bulk's ionisation energy or electron affinity.", "edges": {"r²SCAN+rVV10": {"before": {"whole_slab": [-8.07, -1.61], "upper_half": [-8.07, -1.61]}, "after": {"whole_slab": [-8.7, -2.18], "upper_half": [-8.7, -2.18]}}, "HSE06": {"before": {"whole_slab": [-9.01, -1.45], "upper_half": [-9.01, -1.45]}, "after": {"whole_slab": [-9.65, -2.01], "upper_half": [-9.65, -2.01]}}}, "rise_of_the_vacuum_level_over_the_held_atoms'_potential": {"r²SCAN+rVV10": 0.65, "RPBE": 0.63, "rev-vdW-DF2": 0.63, "HSE06": 0.66}}, "other_structures": {"others_that_r²SCAN+rVV10_relaxed_to_within_0.01_to_0.2_eV_a_cell": 7, "some_with_other_sites_or_bonds (which needn't be the next lowest)": [{"r²SCAN+rVV10_energy_above_this_one_eV_a_cell": 0.11, "added_atoms": "4 F bonded to 1 Si. Broken bonds of the surface's own: 2. New ones: 1."}]}, "structure": {"about": "Relaxed in r²SCAN+rVV10, in Cartesian Å, and without its 43 deepest atoms.", "cell": [[12.048, 0.0, 0.0], [-0.184, 12.041, 0.0], [0.0, 0.0, 30.0]], "added": ["F 2.54 6.59 12.83", "F 10.43 2.33 12.03", "F 5.48 8.41 11.27", "F 10.61 11.29 9.88"], "others": ["H 6.25 4.23 11.90", "O 5.80 3.40 11.70", "H 7.17 6.76 11.59", "O 7.68 5.95 11.57", "O 0.48 7.51 11.54", "Si 2.07 7.23 11.48", "O 2.91 8.60 11.26", "O 8.06 2.13 11.03", "Si 9.54 2.74 10.80", "O 10.00 7.03 10.77", "O 4.43 10.73 10.77", "O 9.53 4.36 10.72", "Si 6.51 2.44 10.62", "Si 4.26 9.15 10.58", "Si 8.92 5.83 10.52", "O 5.61 1.10 10.46", "Si 11.48 7.48 10.30", "O 2.36 6.20 10.26", "Si 4.68 11.94 9.70", "O 11.60 8.94 9.61", "O 10.26 2.12 9.48", "O -0.08 6.31 9.28", "O 6.61 3.18 9.16", "O 3.42 0.33 9.10", "O 4.27 8.81 9.00", "O 8.37 5.96 9.00", "Si 1.46 5.93 8.93", "Si 11.50 10.40 8.93", "O 0.85 11.18 8.74", "O 5.61 11.36 8.49", "O 1.64 4.39 8.47", "O 6.65 7.91 8.47", "Si 2.09 0.25 8.18", "O 7.71 0.99 8.17", "O 1.44 1.74 8.12", "O 8.15 10.47 8.11", "Si 7.94 7.08 7.93", "Si 7.39 2.55 7.90", "Si 10.21 2.46 7.90", "Si 5.21 8.24 7.83", "O 1.89 6.97 7.77", "O 9.19 8.08 7.73", "Si 7.02 11.57 7.72", "O 8.82 3.27 7.64", "Si 1.05 3.20 7.54", "O 10.71 10.21 7.51", "O 11.49 3.36 7.49", "O 4.49 6.89 7.26", "Si 9.23 9.62 7.23", "O 10.25 1.13 6.93"]}, "beyond_DFT": {"method": "The RPA is exact exchange and the random-phase approximation's correlation on PBEsol's orbitals, in our DFT code, as single points without spin on the r²SCAN+rVV10 structures, and rSE adds renormalised single excitations. The slabs have one shifted k-point, or 2×2 where that needed a large correction, and 10 Å or more of vacuum, and the response a cutoff of 200 eV, with our DFT code's own corrections for the mesh and that cutoff. A 2×2 mesh moved three such energies by at most 2%, and six with large corrections by 1 to 22% (about 0.02 eV at most). 400 eV moved three on Si(100) by about 1%. These values haven't been checked against measurements.", "k_mesh": "1×1", "reaction": "OH(surface) + HF(g) → F(surface) + H₂O(g)", "mean_from_the_starting_surface_eV": {"RPA": -0.36, "RPA+rSE": -0.37}}, "run_times": ["r²SCAN+rVV10 relaxation of the starting surface in our DFT code, with other functionals' single points, 2 runs (101 atoms): 621 to 780 s each on 16 vCPUs (AMD EPYC).", "r²SCAN+rVV10 relaxations of a gas in our DFT code, with other functionals' single points, 5 runs (2 to 3 atoms): 29 to 1,851 s each on 8 vCPUs (AMD EPYC).", "r²SCAN+rVV10 relaxations with the treatment undone, in our DFT code (101 atoms): 941 s on 16 vCPUs (Intel Xeon).", "HSE06 single points in our DFT code, from r²SCAN+rVV10's states, 2 runs (97 to 101 atoms): 719 to 789 s each on 32 vCPUs (Intel Xeon).", "basin hopping on the learned potentials PET-MAD-XS and PET-MAD-S (1.6), 2 runs (97 atoms): 1,227 to 1,574 s each on 16 vCPUs (AMD EPYC, Intel Xeon).", "r²SCAN+rVV10 relaxations of a coverage's candidates in our DFT code, with other functionals' single points (97 atoms): 2,103 s on 16 vCPUs (AMD EPYC).", "relaxations with a learned potential, and not DFT (97 atoms): 1 s on one shared H100.", "a look for atoms to remove, on the learned potential PET-MAD-S (1.6): 1 s on 16 vCPUs (AMD EPYC).", "the RPA on PBEsol's orbitals, in our DFT code, 3 runs (3 to 101 atoms): 14 to 72 s each on one H100.", "the RPA on PBEsol's orbitals, in our DFT code (2 atoms): 10 s on one H200."]}